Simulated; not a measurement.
{"formula": "Co6Si2B", "space_group": "P-62m", "property": "Bader charges", "method": {"name": "r²SCAN, with Bader's analysis of the density", "program": "our DFT code", "known_error": "In our tests on over 100 crystals, our DFT code's and VASP's mean charges of an element differed by 0.01 e in the median, and by about 0.3 e at most, in perchlorates, where our DFT code's match a calculation with all the electrons."}, "notes": ["Sites are numbered by element in the order of the structure's list, and are given only where an element's atoms differ by 0.05 e or more.", "A range is over the atoms of one site, which the magnetic order or its distortion makes unlike.", "A Bader charge is not an oxidation state: in a salt it's usually smaller, and in an alloy it also counts how the atoms share the space.", "Our own script averages the atoms' charges, and gives any maximum of the density on a bond between two like atoms of a non-metal or metalloid to those atoms.", "Electrons between the atoms, as in an electride, count as an atom's unless the density has a maximum there.", "The remaining notes are on the crystal's structure and ground state.", "r²SCAN puts the magnetic metals Cr, Fe and Co too low in energy beside many of their compounds, so one that has been made can seem unstable, most of all where that element is among its competing phases.", "r²SCAN can give a metal moments that are too large, or that the real one lacks, and can choose the wrong order."], "caution": "The crystal's structure or ground state is in some doubt; see the notes after the results.", "structure": {"cell": {"a": 6.212, "c": 2.705}, "sites": [["Co", "3f", 0.244, 0, 0], ["Co", "3g", 0.6073, 0, 0.5], ["Si", "2c", "1/3", "2/3", 0], ["B", "1b", 0, 0, 0.5]], "relaxed_in": "r²SCAN", "starting_structure": "a calculated one from the Alexandria database"}, "values": {"mean_charges_e": {"Co": -0.03, "Si": 0.26, "B": -0.36}, "charges_of_unlike_sites_e": {"Co1": {"from": 0.02, "to": 0.09}, "Co2": {"from": -0.15, "to": 0.0}}, "mean_basin_volumes_Å3": {"Co": 10.3, "Si": 10.7, "B": 7.2}}, "ground_state": {"method": "r²SCAN", "program": "our DFT code", "energy_above_hull_meV_per_atom": 44, "magnetic_order": "antiferromagnetic"}, "notes_on_the_results": {"notes": ["The remaining notes are on the crystal's structure and ground state.", "In its magnetic order, a distortion strains the crystal by up to 1.3% and shifts atoms by up to 0.09 Å, which is averaged out in the structure that is given."]}, "run_times": {"this_property": ["Our DFT code, r²SCAN single point with Bader charges (18 atoms, 576 k-points, spin-polarised): 2.3 min on 16 vCPUs (AMD EPYC)."]}}